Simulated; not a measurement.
{"formula": "Ca2ZnPN", "space_group": "P2_1/m", "property": "electric field gradients and quadrupole couplings", "method": {"name": "r²SCAN", "program": "dft", "known_error": "In our tests on 74 crystals, 83 quadrupole couplings of various elements lay typically 10% from the measured ones, and within 25% four times in five, though small ones can be far off."}, "notes": ["The gradients are for atoms at rest. Vzz is the tensor's principal value of largest size. A coupling is the size of eQVzz/h, for the isotope's tabulated quadrupole moment Q (Stone, IAEA, INDC(NDS)-0833, 2021). A site's number counts its element's sites in the structure's order.", "The remaining notes are on the crystal's structure and ground state.", "The gap in r²SCAN is typically 20 to 30% too narrow, by our tests."], "values": {"sites": {"Ca1": {"Vzz_1e21_V_per_m2": 3.88, "asymmetry": 0.49, "isotope": "43Ca", "quadrupole_coupling_size_MHz": 3.83, "highest_NQR_line_MHz": 0.801}, "Ca2": {"Vzz_1e21_V_per_m2": -0.55, "asymmetry": 0.73, "isotope": "43Ca", "quadrupole_coupling_size_MHz": 0.542, "highest_NQR_line_MHz": 0.11}, "Zn": {"Vzz_1e21_V_per_m2": 16.0, "asymmetry": 0.5, "isotope": "67Zn", "quadrupole_coupling_size_MHz": 47.3, "highest_NQR_line_MHz": 13.6}, "P": {"Vzz_1e21_V_per_m2": 0.62, "asymmetry": 0.63}, "N": {"Vzz_1e21_V_per_m2": 2.46, "asymmetry": 0.66, "Vzz_axis": "towards a neighbouring Zn", "isotope": "14N", "quadrupole_coupling_size_MHz": 1.22, "highest_NQR_line_MHz": 1.11}}}, "structure": {"cell": {"a": 6.582, "b": 3.768, "c": 7.902, "beta": 107.37}, "sites": [["Ca", "2e", 0.1739, 0.25, 0.3755], ["Ca", "2e", 0.194, 0.25, 0.9657], ["Zn", "2e", 0.5264, 0.25, 0.7457], ["P", "2e", 0.6902, 0.25, 0.3029], ["N", "2e", 0.8301, 0.25, 0.8271]], "relaxed_in": "r²SCAN", "starting_structure": "a calculated one from the Alexandria database"}, "ground_state": {"method": "r²SCAN", "program": "dft", "energy_above_hull_meV_per_atom": 16, "magnetic_order": "none"}, "notes_on_the_results": {"notes": ["By Löwdin's projections, N's p orbital along the axis of Vzz holds 1.44 electrons, and the two across it 1.52 each on average. These counts move charge from anions to cations, so they compare only between sites with like neighbours, and to about 0.03 electron. In our tests an imbalance of under 0.2 electron followed the gradient poorly."]}, "run_times": {"this_property": ["r²SCAN single point with electric field gradients (10 atoms, 200 k-points): 12 s on 4 vCPUs (AMD EPYC).", "r²SCAN single point (10 atoms, 200 k-points): 13 s on 4 vCPUs (AMD EPYC).", "Together these used 1.7 vCPU-minutes."]}}